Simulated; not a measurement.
{"formula": "Y12Ni5In", "space_group": "Immm", "property": "optical response and colour of a metal", "method": {"name": "r²SCAN", "program": "dft", "known_error": "In our tests on 21 metals, its reflectance near 633 nm missed the measured one by 4 percentage points in the median, but by 19 to 28 in copper, TiN and AuAl₂, and in an earlier test by 38 in VN."}, "notes": ["The spectrum is that of independent particles, without local fields or spin–orbit coupling. The free electrons' damping isn't calculated, but taken as 0.1 eV. The transitions between bands are smeared by 0.1 eV, and their lifetimes, which would smooth peaks and dips, are left out.", "A reflectance is a flat surface's at normal incidence, and the colour is that of its mirror reflection in daylight. They and ε are means over polarisations. The film is free-standing and has that mean ε, and the sunlight is AM1.5G. The sphere is far smaller than the wavelength, and a value for a range is a mean over photon energy.", "The lowest plasmon is taken as the first energy at which ε₁ rises through zero with an ε₂ under 2, or under 5 if that zero is sharp. The strongest peak of energy loss can lie far higher. Over 8 eV ε₁ often grazes zero, so the plasmon can be many eV wide, and another zero could have counted. Its energy hasn't been tested against measurement."], "values": {"unscreened_plasma_energy_of_free_electrons_eV": 1.63, "least_unscreened_plasma_energy_over_polarisations_eV": 1.56, "polarisation_of_plasmon_and_onset": "along c", "lowest_plasmon_eV": 12.32, "interband_onset_eV": null, "reflectance_percent": {"450 nm": 51, "550 nm": 53, "633 nm": 53, "650 nm": 55}, "permittivity_at_633_nm": {"ε1": -2.2, "ε2": 17}, "interband_ε2": {"0.5 eV": 58, "0.75 eV": 42, "1 eV": 38, "1.25 eV": 30, "1.5 eV": 26, "2 eV": 17, "3 eV": 12, "5 eV": 5.8}, "plasmonic_quality_−ε1/ε2_at_633_nm": 0.13, "colour_CIELAB": {"L*": 78, "a*": 0, "b*": 2, "C*": 2}, "sunlight_absorbed_by_an_opaque_piece_percent": 43, "daylight_through_a_10_nm_film_percent": 28, "width_of_hyperbolic_range_eV": 0.0, "absorption_of_a_small_sphere_in_water_um2_per_um3": {"400 to 700 nm": 18, "700 to 1350 nm": 5.2}, "mean_interband_ε2_from_800_to_2500_nm": 37}, "structure": {"cell": {"a": 9.41, "b": 9.636, "c": 9.882}, "sites": [["Y", "8l", 0, 0.1909, 0.2093], ["Y", "8m", 0.3057, 0, 0.3239], ["Y", "8n", 0.2976, 0.1827, 0], ["Ni", "2a", 0, 0, 0], ["Ni", "4g", 0, 0.3663, 0], ["Ni", "4j", 0.5, 0, 0.1229], ["In", "2c", 0.5, 0.5, 0]], "relaxed_in": "r²SCAN", "starting_structure": "a calculated one from the Alexandria database"}, "ground_state": {"method": "r²SCAN", "program": "dft", "energy_above_hull_meV_per_atom": 0, "magnetic_order": "none"}, "notes_on_the_results": {"notes": ["The free electrons' plasma energy is 1.63 eV (1.6 along a, 1.6 along b and 1.7 along c). The plasmon is given for light polarised along c, where the crystal conducts best. That polarisation's ε₁ first rises through zero at 0.33 eV, but with an ε₂ of 83 that is too damped to count as a plasmon. The lowest zero that is sharp, or has little loss, is the plasmon at 12.32 eV.", "For light polarised along c, the ε₂ of the transitions between bands is already over 1 at 0.3 eV, the lowest energy that is looked at, so no onset is given. A clear window, in which it stays under 1 just above the plasmon, is looked for only where the plasmon lies under 5 eV.", "At 633 nm, by axis, ε is −1.2 + 15i along a, 0.77 + 16i along b and −6.2 + 20i along c. Depending on the polarisation, it reflects 51% along a, 49% along b and 60% along c, a contrast of 11 points.", "The absorption of a small sphere of it in water has no strong, clear peak between 0.5 and 5 eV, but rises to 91 μm² per μm³ by 5 eV. The sphere's plasmon needs ε₁ near −3.5 and a small ε₂.", "From 0.91 eV to 1.47 eV, ε₁ is negative for one polarisation and positive for another, and that is the widest of several such stretches. But to count as hyperbolic it has to be larger in size than ε₂ in both, and no such range is 0.05 eV wide. Within that stretch it comes nearest at 1.20 eV, where ε is 8.7 + 34i along a, −5.8 + 30i along b and −2.8 + 32i along c."]}, "run_times": {"this_property": ["r²SCAN single point with independent-particle optics (18 atoms, 192 k-points, 328 bands, k·p interpolation between the k-points): 2.2 min on 16 vCPUs (AMD EPYC)."]}}